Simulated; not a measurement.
{"formula": "MoTeSe", "space_group": "R3m", "property": "phonon spectrum", "method": {"name": "harmonic phonons by finite displacements in r²SCAN+rVV10", "program": "Our DFT code for the forces and phonopy 4.13 for the interpolation, with our own scripts for the force constants and sums", "known_error": "In our tests of r²SCAN on insulators without moments, the highest optical frequency at Γ, without any longitudinal shift, was typically 1.3% from the measured one (91 crystals) and the entropy at 298 K 1.2% (62), with nine in ten within about 6 and 4%, but one soft polar mode was 30% too low."}, "notes": ["The force constants are from frozen waves at 4 distinct wavevectors, on a superlattice that is at least 6 Å across.", "The LO–TO splitting is from Born charges and ε∞ found by perturbation theory in our DFT code with r²SCAN.", "The optical frequencies at Γ are without the shift of the longitudinal modes.", "The sums over the modes are given whether or not the crystal survives to each temperature, and leave out anharmonicity and thermal expansion.", "An instability between the calculated wavevectors could be missed, as could a weak one to a uniform strain.", "The Debye temperature is that of a Debye spectrum with the same mean frequency, and can lie far from the usual one, which rests on the sound waves.", "The dispersion's lines are in the reciprocal axes of the conventional cell, and run from Γ up to the wave that doubles the primitive cell. A point with * is interpolated, which is least sure for the lowest branches, and can make a real mode imaginary. At ζ = 0 the longitudinal modes have their shift for that direction. On a superlattice under 10 Å across, a low mode with * can be off by half or more, as one was in our test of HfVGe.", "Wavevectors q are in the reciprocal axes of the conventional cell.", "The values leave out spin–orbit coupling.", "The remaining notes are on the crystal's structure and ground state.", "Without spin–orbit coupling, a narrow gap in r²SCAN+rVV10 of a compound of Sb, Te, Hg or Tl can be too wide as well as too narrow."], "caution": "Some of these results are doubtful; see the notes after them.", "structure": {"cell": {"a": 3.426, "c": 20.349}, "sites": [["Mo", "3a", 0, 0, 0], ["Te", "3a", 0, 0, 0.4245], ["Se", "3a", 0, 0, 0.2547]], "relaxed_in": "r²SCAN+rVV10", "starting_structure": "a calculated one from the Open Quantum Materials Database"}, "values": {"has_imaginary_modes": false, "highest_frequency_cm-1": 325, "optical_frequencies_at_gamma_cm-1": [140, 140, 206, 262, 262, 322], "highest_longitudinal_frequency_at_gamma_cm-1": 325, "frequencies_at_zone_boundary_cm-1": {"q = (0, 0, 3/2)": [24, 24, 39, 138, 138, 202, 262, 262, 325], "q = (1/2, 0, 1/2)": [90, 112, 134, 159, 172, 200, 256, 258, 278], "q = (0, 1/2, 1)": [94, 118, 129, 157, 177, 197, 256, 257, 279]}, "dispersion_cm-1": {"(ζ, 0, 0)": {"ζ = 0": [0, 0, 0, 140, 141, 205, 262, 268, 322], "ζ = 3/8*": [84, 104, 127, 156, 173, 190, 257, 264, 284], "ζ = 3/4*": [65, 72, 102, 148, 167, 190, 260, 269, 300], "ζ = 9/8*": [41, 46, 59, 141, 149, 198, 262, 267, 317], "ζ = 3/2": [94, 118, 129, 157, 177, 197, 256, 257, 279]}, "(ζ, ζ, 0)": {"ζ = 0": [0, 0, 0, 140, 141, 205, 262, 268, 322], "ζ = 1/6*": [79, 83, 109, 154, 166, 186, 258, 270, 293], "ζ = 1/4*": [111, 115, 122, 168, 171, 185, 253, 267, 275], "ζ = 1/3*": [118, 123, 135, 170, 177, 180, 251, 266, 268], "ζ = 1/2": [94, 118, 129, 157, 177, 197, 256, 257, 279]}, "(0, 0, ζ)": {"ζ = 0": [0, 0, 0, 140, 140, 206, 262, 262, 325], "ζ = 3/8*": [9, 9, 15, 140, 140, 206, 262, 262, 325], "ζ = 3/4*": [17, 17, 27, 139, 139, 204, 262, 262, 325], "ζ = 9/8*": [22, 22, 36, 138, 138, 203, 262, 262, 325], "ζ = 3/2": [24, 24, 39, 138, 138, 202, 262, 262, 325]}}, "density_of_states": {"bin_width_cm-1": 20, "percent_of_modes": [0, 1, 3, 4, 7, 11, 7, 9, 13, 11, 0, 0, 10, 17, 4, 2, 0]}, "mean_frequency_cm-1": 179, "mean_frequency_by_element_cm-1": {"Mo": 215, "Te": 141, "Se": 182}, "debye_temperature_of_the_mean_frequency_K": 344, "widest_gap_cm-1": 45, "branch_groups": [{"branches": 6, "range_cm-1": [0, 206], "kinetic_energy_percent": {"Te": 46, "Se": 37, "Mo": 17}}, {"branches": 3, "range_cm-1": [251, 325], "kinetic_energy_percent": {"Mo": 66, "Se": 26}}], "zero_point_energy_meV_per_atom": 33.4, "vibrational_free_energy_meV_per_atom": {"50 K": 33, "100 K": 29, "200 K": 12, "298 K": -16, "600 K": -146, "1000 K": -377}, "vibrational_entropy_J_per_K_mol_atoms": {"50 K": 3.0, "100 K": 10.3, "200 K": 23.1, "298 K": 32.1, "600 K": 48.8, "1000 K": 61.4}, "isochoric_heat_capacity_J_per_K_mol_atoms": {"50 K": 6.3, "100 K": 14.9, "200 K": 21.4, "298 K": 23.2, "600 K": 24.5, "1000 K": 24.8}, "isochoric_specific_heat_at_298_K_J_per_g_K": 0.23, "mean_on_site_force_constant_N_per_m": {"Mo": 299, "Te": 172, "Se": 174}, "rms_displacement_along_one_axis_at_298_K_Å": {"Mo": 0.072, "Te": 0.078, "Se": 0.078}, "rms_displacement_along_one_axis_at_0_K_Å": {"Mo": 0.033, "Te": 0.034, "Se": 0.038}, "rms_displacement_by_axis_at_298_K_Å": {"Mo": {"c": 0.07, "perpendicular to c": 0.072}, "Te": {"c": 0.076, "perpendicular to c": 0.078}, "Se": {"c": 0.075, "perpendicular to c": 0.08}}}, "ground_state": {"method": "r²SCAN+rVV10", "program": "our DFT code", "energy_above_hull_meV_per_atom": 25, "magnetic_order": "none"}, "repeats": [{"of": "harmonic phonons", "report": ["VASP repeated the harmonic phonons with r²SCAN+rVV10, on our DFT code's structure, at all its wavevectors. The Born charges and ε∞ are our DFT code's.", "Stability of the harmonic phonons in r²SCAN+rVV10: no mode is imaginary at the wavevectors that were calculated, and the interpolation finds none between them, though it can miss a weak instability to a uniform strain.", "At Γ the optical modes are at 140 (×2), 206, 262 (×2) and 323 cm⁻¹. That is without the field of a longitudinal wave, with which the highest is 325 cm⁻¹. No mode elsewhere is higher.", "On the zone's boundary, where a wave doubles the cell, the lowest mode at each point is 24 cm⁻¹ at q = (0, 0, 3/2), 90 cm⁻¹ at q = (1/2, 0, 1/2) and 94 cm⁻¹ at q = (0, 1/2, 1). The softest has 43% of its kinetic energy on Te, 32% on Mo and 26% on Se, and moves the atoms mostly perpendicular to c. Here q is in the reciprocal axes of the conventional cell.", "Branches, with each element's share of their kinetic energy: 6 from 0 to 207 cm⁻¹ (46% Te, 37% Se, 17% Mo); 3 from 251 to 325 cm⁻¹ (66% Mo, 26% Se). The gap between them is 44 cm⁻¹ wide, and the frequency of its upper edge is 1.21 times that of its lower edge.", "The mean frequency is 179 cm⁻¹. By element it is 215 for Mo, 141 for Te and 182 for Se. At 298 K the root-mean-square displacement along one axis, averaged over all directions, is 0.072 Å for Mo, 0.078 Å for Te and 0.078 Å for Se. The displacements are rough, since they rest on long waves that slide layers, chains or molecules past one another.", "The zero-point energy is 33.4 meV per atom, and the vibrational free energy, with it, is −16 meV per atom at 298 K, −146 at 600 K and −377 at 1000 K. At 298 K the entropy is 32.1 and the heat capacity at constant volume 23.2 J/(K·mol of atoms), which is 93% of 3R. These leave out anharmonicity and thermal expansion.", "For this check both codes moved the atoms by about 0.025 Å, and not the first run's 0.003, so our test by energy that the electrons kept their state is looser. VASP's energy at rest isn't tested, since the codes' energies can't be compared.", "VASP repeated the forces on our DFT code's structure."], "run_times": {"this_calculation": ["Our DFT code, r²SCAN+rVV10 single point, 6 runs (3 atoms, 800 k-points): 12 to 27 s each on 4 vCPUs (AMD EPYC), summing to 2.2 min.", "Our DFT code, r²SCAN+rVV10 single point, 15 runs (6 atoms, 400 k-points): 13 to 18 s each on 16 vCPUs (AMD EPYC), summing to 3.7 min.", "phonopy, phonon spectrum and thermal properties from given force constants (3 atoms): 2 s on 4 vCPUs (AMD EPYC)."]}}], "notes_on_the_results": {"notes": ["The zone's boundary is listed only where a wave doubles the cell. The softest mode there has 43% of its kinetic energy on Te, 32% on Mo and 26% on Se, and moves the atoms mostly perpendicular to c.", "The displacements are rough, since they rest on long waves that slide layers, chains or molecules past one another."]}, "run_times": {"this_property": ["Our DFT code, r²SCAN+rVV10 single point, 7 runs (3 atoms, 800 k-points): 8 to 27 s each on 4 vCPUs (AMD EPYC), summing to 2.7 min.", "Our DFT code, r²SCAN+rVV10 single point, 15 runs (6 atoms, 400 k-points): 11 to 19 s each on 16 vCPUs (AMD EPYC), summing to 3.4 min.", "Our DFT code, r²SCAN DFPT permittivity and Born charges with their ground state (3 atoms, 432 k-points, further k-points of its own for the field's response): 22 s on 4 vCPUs (AMD EPYC).", "phonopy, phonon spectrum and thermal properties from given force constants (3 atoms): 2 s on 4 vCPUs (AMD EPYC).", "phonopy, phonon density of states from given force constants (3 atoms): 1 s on 4 vCPUs (AMD EPYC).", "phonopy, phonon dispersion from given force constants (3 atoms): 1 s on 4 vCPUs (AMD EPYC).", "Together these used 67 vCPU-minutes."]}}